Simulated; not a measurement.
{"formula": "C36H36Fe2O2S2Sn", "space_group": "P1", "property": "orbital make-up of the electronic states", "method": {"name": "r²SCAN+rVV10, with Löwdin's projections of the states", "program": "our DFT code", "known_error": "In our tests on 61 crystals, our DFT code and VASP agreed within 0.05 eV on a centre and 1 point on a share nine times in ten, but another choice of orbitals often changes a share by 10 to 60% of itself, and typically moves a centre by 0.1 eV, or by 0.3 for an early metal's d and 0.7 for a metal's p."}, "notes": ["Our DFT code projects the states on free atoms' orbitals, made orthogonal by Löwdin's method, and our own script averages over energy, so counts and shares are approximate.", "A shell's centre is the mean energy of the middle 80% of its filled states, over all its element's atoms, and its marks are the means around their 10% and 90% points. Its count includes its share of the bonds, so a formally empty shell has one too.", "What a shell has below the lowest energy that is counted, as in the 2s bands of N, O and F, is left out, so its count can be short.", "Energies are from the valence-band top, and states are counted down to −12 eV, or −17 for Sn 5s. A shell may have gaps between its marks, so its centre is a mean and needn't be a level. Weight in a distant band can pull a mark far out, and the centre too.", "The shares of the highest filled and the lowest empty state are means over any states that are degenerate with them. Those within 0.3 eV can differ, since a flatter band nearby can outweigh that state.", "The rest of the states lies in shells that aren't named, such as most elements' outer s, or in no orbital, as between the atoms. Most metals' empty p shells aren't projected on, so their neighbours' counts and shares take in part of that weight.", "These states are calculated without spin–orbit coupling, which would split Sn 5p.", "The remaining notes are on the crystal's structure and ground state.", "In a crystal of molecules, the gap in r²SCAN+rVV10 was typically 35 to 45% narrower than by G₀W₀ in our tests."], "structure": {"cell": {"a": 7.497, "b": 10.729, "c": 10.691, "alpha": 64.36, "beta": 83.87, "gamma": 76.55}, "sites": [["Fe", "1a", -0.007, 0.0041, -0.0013], ["Fe", "1a", 0.3901, 0.1693, 0.3728], ["Sn", "1a", 0.1798, 0.2353, 0.681], ["H", "1a", 0.009, 0.1982, 0.4086], ["H", "1a", 0.1229, 0.5743, 0.8835], ["H", "1a", 0.1021, 0.7131, 0.0744], ["H", "1a", 0.1437, 0.378, 0.1713], ["H", "1a", 0.1693, 0.4653, 0.731], ["H", "1a", 0.188, 0.3123, 0.8911], ["H", "1a", 0.2218, 0.9374, 0.4774], ["H", "1a", 0.2555, 0.8307, 0.204], ["H", "1a", 0.3207, 0.0775, 0.0141], ["H", "1a", 0.3294, 0.593, 0.5651], ["H", "1a", 0.3846, 0.3483, 0.7836], ["H", "1a", 0.4365, 0.2253, 0.092], ["H", "1a", 0.4469, 0.5155, 0.9027], ["H", "1a", 0.4266, 0.5202, 0.0661], ["H", "1a", 0.4812, 0.9548, 0.2812], ["H", "1a", 0.462, 0.7803, 0.8978], ["H", "1a", 0.5061, 0.9735, 0.6335], ["H", "1a", 0.5496, 0.6917, 0.633], ["H", "1a", 0.5905, 0.3848, 0.0399], ["H", "1a", 0.6835, 0.3072, 0.2642], ["H", "1a", 0.6824, 0.5761, 0.2265], ["H", "1a", 0.6772, 0.1223, 0.8299], ["H", "1a", 0.6746, 0.892, 0.0743], ["H", "1a", 0.6863, 0.9352, 0.8028], ["H", "1a", 0.7562, 0.0278, 0.4254], ["H", "1a", 0.8249, 0.8024, 0.5682], ["H", "1a", 0.8151, 0.3552, 0.6451], ["H", "1a", 0.8451, 0.2966, 0.8701], ["H", "1a", 0.8409, 0.9279, 0.2636], ["H", "1a", 0.8589, 0.1988, 0.6173], ["H", "1a", 0.8988, 0.4173, 0.9866], ["H", "1a", 0.905, 0.6708, 0.2975], ["H", "1a", 0.9159, 0.3583, 0.4876], ["H", "1a", 0.9685, 0.6365, 0.6065], ["H", "1a", 0.9507, 0.1749, 0.1389], ["H", "1a", 0.9864, 0.7736, 0.443], ["C", "1a", 0.1236, 0.1701, 0.3491], ["C", "1a", 0.1329, 0.9083, 0.8826], ["C", "1a", 0.1475, 0.8121, 0.0269], ["C", "1a", 0.1951, 0.2652, 0.2234], ["C", "1a", 0.2056, 0.0302, 0.8584], ["C", "1a", 0.237, 0.355, 0.784], ["C", "1a", 0.2338, 0.0318, 0.3846], ["C", "1a", 0.2304, 0.8732, 0.094], ["C", "1a", 0.2654, 0.0051, 0.9918], ["C", "1a", 0.3497, 0.1849, 0.1814], ["C", "1a", 0.3731, 0.0411, 0.2812], ["C", "1a", 0.3998, 0.2074, 0.5436], ["C", "1a", 0.4573, 0.6076, 0.5088], ["C", "1a", 0.4593, 0.3146, 0.4201], ["C", "1a", 0.4984, 0.5712, 0.3977], ["C", "1a", 0.5204, 0.0771, 0.5566], ["C", "1a", 0.5252, 0.4964, 0.9923], ["C", "1a", 0.5821, 0.6632, 0.546], ["C", "1a", 0.6116, 0.2528, 0.3584], ["C", "1a", 0.6067, 0.7346, 0.8977], ["C", "1a", 0.6506, 0.1049, 0.4451], ["C", "1a", 0.6554, 0.5986, 0.3175], ["C", "1a", 0.6641, 0.5879, 0.9467], ["C", "1a", 0.7314, 0.1038, 0.9275], ["C", "1a", 0.7471, 0.6824, 0.4733], ["C", "1a", 0.7297, 0.9829, 0.0564], ["C", "1a", 0.7321, 0.8216, 0.8438], ["C", "1a", 0.7792, 0.6534, 0.3563], ["C", "1a", 0.8204, 0.1969, 0.9486], ["C", "1a", 0.8169, 1.0023, 0.1569], ["C", "1a", 0.8515, 0.531, 0.946], ["C", "1a", 0.8736, 0.1342, 0.0906], ["C", "1a", 0.8884, 0.728, 0.5238], ["C", "1a", 0.9093, 0.2929, 0.5983], ["C", "1a", 0.9168, 0.7629, 0.8382], ["C", "1a", 0.9784, 0.6177, 0.8905], ["O", "1a", 0.1767, 0.4963, 0.444], ["O", "1a", 0.2386, 0.7853, 0.7138], ["S", "1a", 0.0725, 0.8764, 0.7457], ["S", "1a", 0.3418, 0.4943, 0.3516]], "relaxed_in": "r²SCAN+rVV10", "starting_structure": "a measured one from the Crystallography Open Database"}, "values": {"filled_shells": {"Fe 3d": {"electrons_per_atom": 6.7, "centre_eV": -0.65, "lower_mark_eV": -3.6, "upper_mark_eV": 0.0}, "Sn 5s": {"electrons_per_atom": 1.0, "centre_eV": -7.58, "lower_mark_eV": -12.7, "upper_mark_eV": -5.5}, "Sn 5p": {"electrons_per_atom": 1.6, "centre_eV": -2.96, "lower_mark_eV": -6.8, "upper_mark_eV": -1.9}, "H 1s": {"electrons_per_atom": 0.6, "centre_eV": -6.29, "lower_mark_eV": -9.6, "upper_mark_eV": -4.0}, "C 2p": {"electrons_per_atom": 2.9, "centre_eV": -5.12, "lower_mark_eV": -9.2, "upper_mark_eV": -1.9}, "O 2p": {"electrons_per_atom": 4.8, "centre_eV": -3.51, "lower_mark_eV": -6.9, "upper_mark_eV": -1.1}, "S 3p": {"electrons_per_atom": 2.7, "centre_eV": -5.7, "lower_mark_eV": -9.1, "upper_mark_eV": -1.5}}, "shares_within_0.3_eV_of_the_valence_band_top_percent": {"Fe 3d": 81, "C 2p": 16, "the rest": 2}, "shares_within_0.3_eV_of_the_conduction_band_bottom_percent": {"C 2p": 56, "Fe 3d": 29, "S 3p": 3, "H 1s": 3, "O 2p": 1, "the rest": 8}, "shares_of_the_highest_filled_state_percent": {"Fe 3d": 81, "C 2p": 17, "the rest": 1}, "shares_of_the_lowest_empty_state_percent": {"C 2p": 48, "Fe 3d": 35, "S 3p": 4, "H 1s": 3, "O 2p": 2, "the rest": 8}}, "ground_state": {"method": "r²SCAN+rVV10", "program": "our DFT code", "energy_above_hull_meV_per_atom": 241, "magnetic_order": "none"}, "run_times": {"this_property": ["Our DFT code, r²SCAN+rVV10 single point with density of states (79 atoms, 36 k-points, 288-point k-mesh for the density of states): 7.9 min on 16 vCPUs (AMD EPYC)."]}}